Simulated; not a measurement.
{"series": "Rh(C2H4)2(Cp)* (Cp is cyclopentadienyl, C5H5), on the clean faces of conductors", "what_changes": "the face", "about": "These values are gathered from the members' own records, and the series may have further members that aren't given here. A pair of members is compared in the methods that have both. The methods disagree on it if two put it in opposite orders, each by more than any stated margin, and it's otherwise too close to tell if one is within that margin. Signs are counted likewise. A percentage is null where the mean size is within the margin. Agreement between methods doesn't show that they're right.", "quantities": [{"quantity": "the energy of Rh(C2H4)2Cp(g) → Rh(C2H4)2(Cp)*, in eV", "methods_and_checks": ["Plane-wave PAW DFT. rev-vdW-DF2 made the structures and vibrations, from starts that learned potentials proposed, and r²SCAN+rVV10, optB88-vdW and RPBE are single points on those structures. optB88-vdW is close kin to rev-vdW-DF2, so their agreement shows little, and RPBE has no dispersion, so it binds large fragments too weakly. A star marks what is adsorbed. Each fragment is alone in its cell on a clean face, where a film that grows is crowded and rough. Energies are electronic, with no zero-point energy unless they say so. Against 9 binding energies of H, O and small molecules on Ru, Rh and Ir, derived from measurements, the mean absolute error was 0.33 eV (29% of the mean size) in rev-vdW-DF2, 0.49 (43%) in r²SCAN+rVV10, 0.33 (29%) in optB88-vdW and 0.29 (25%) in RPBE. In rev-vdW-DF2, all of them were too strong. RPBE's error is mostly that of NH₃ and two alkanes, which it binds too weakly or not at all. In rev-vdW-DF2, 7 differences between them of over 0.2 eV (0.61 on average) were 25% off, and 100% had the right sign. So rev-vdW-DF2 missed our pass mark (0.2 eV and 25%, with differences under 50% off and 85% right in sign). Trends between faces are barely tested. No measured case had a halogen, a precursor or a large ligand, or was on Mo or a compound. In all 26 whole reactions that were checked against tabulated enthalpies (of metal halides, carbonyls and RuO₄), all four methods put the way from the gaseous precursor to the film too far uphill, by a mean 1.6 to 1.9 eV a molecule (47% to 57% of the mean size). Their spread doesn't show this error, and how it's shared among the steps is unknown."], "members": [{"member": "MnP-type RhSi(011)", "rev-vdW-DF2": -0.96, "r²SCAN+rVV10": -1.12, "optB88-vdW": -1.07, "RPBE": 0.36}, {"member": "Rh(100)", "note": "It has a ring that lies on the slab, and holds its Rh by only one carbon, so it's well on the way to splitting. In DFT 3 of its 4 starts didn't stay whole, and the lowest of those became Rh(C2H4)(Cp)* + C2H4*, so this minimum may be a high and short-lived one, whose energy is no guide to how strongly the face binds it.", "rev-vdW-DF2": -3.41, "r²SCAN+rVV10": -4.07, "optB88-vdW": -3.25, "RPBE": -0.74}, {"member": "Rh(111)", "rev-vdW-DF2": -1.41, "r²SCAN+rVV10": -1.77, "optB88-vdW": -1.38, "RPBE": 0.27}, {"member": "Rh(211)", "note": "It has a ring that lies on the slab, and holds its Rh by only one carbon, so it's well on the way to splitting. In DFT 3 of its 4 starts didn't stay whole, and the lowest of those became Rh(C2H4)* + (Cp)* + C2H4*, so this minimum may be a high and short-lived one, whose energy is no guide to how strongly the face binds it.", "rev-vdW-DF2": -2.97, "r²SCAN+rVV10": -3.5, "optB88-vdW": -2.9, "RPBE": -0.26}, {"member": "RhAl(110)", "rev-vdW-DF2": -0.78, "r²SCAN+rVV10": -0.95, "optB88-vdW": -0.84, "RPBE": 0.26}], "agreement": {"margin": 0.05, "all methods but RPBE": {"on_each_member's_sign": {"agree": 5, "disagree": 0}, "on_each_pair's_order": {"agree": 10, "disagree": 0}}, "all methods": {"on_each_member's_sign": {"agree": 2, "disagree": 3}, "on_each_pair's_order": {"agree": 8, "disagree": 1, "too_close_to_tell": 1}}, "r²SCAN+rVV10 against rev-vdW-DF2": {"on_each_member's_sign": {"agree": 5, "disagree": 0}, "on_each_pair's_order": {"agree": 10, "disagree": 0}, "mean_difference": -0.376, "mean_absolute_difference_as_percent_of_the_mean_size": 19.7, "mean_absolute_difference_in_changes_between_members_as_percent_of_their_mean_size": 18.7}, "optB88-vdW against rev-vdW-DF2": {"on_each_member's_sign": {"agree": 5, "disagree": 0}, "on_each_pair's_order": {"agree": 10, "disagree": 0}, "mean_difference": 0.018, "mean_absolute_difference_as_percent_of_the_mean_size": 4.5, "mean_absolute_difference_in_changes_between_members_as_percent_of_their_mean_size": 9.2}, "RPBE against rev-vdW-DF2": {"on_each_member's_sign": {"agree": 2, "disagree": 3}, "on_each_pair's_order": {"agree": 8, "disagree": 1, "too_close_to_tell": 1}, "mean_difference": 1.88, "mean_absolute_difference_as_percent_of_the_mean_size": 98.8, "mean_absolute_difference_in_changes_between_members_as_percent_of_their_mean_size": 64.5}}}]}